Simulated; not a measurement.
{"formula": "MgCoIrAl", "space_group": "F-43m", "property": "relaxed structure and formation energy", "method": {"name": "r²SCAN", "program": "our DFT code", "known_error": "On magnetic metals in our tests, it missed measured formation enthalpies by 0.08 eV per atom and volumes by 2% on average. Its competing phases and elements may have used any of our builds. Put on one zero, their energies agreed within 0.13 meV per atom in nine of ten, but about one magnetic run in fifty ended in another state."}, "notes": ["A learned potential took the relaxation's first steps, and DFT finished it. No distortion of lower symmetry was looked for, except any that an order of spins or orbitals brings, so the crystal may be unstable against one.", "The values with spin–orbit coupling rest on a further run, with no atom moved and the spins started along c. All the others leave it out. In our tests on six compounds, our DFT code and VASP differed by 0.01 eV per atom on average in the coupling's effect on the formation energy.", "The hull is built from a list of measured and predicted phases of these elements, in the same method. Most of those were relaxed by a learned potential and then loosely by DFT, which in a few left the potential's cell as it was.", "In our tests the cohesive energies of 22 transition metals missed by 0.4 eV per atom on average, and a compound carries its elements' errors in proportion.", "The states at the Fermi level are averaged over about 0.1 eV.", "Our list of phases has no other structure of this formula, so none was compared.", "r²SCAN puts the magnetic metals Cr, Fe and Co too low in energy beside many of their compounds, so one that has been made can seem unstable, most of all where that element is among its competing phases. In our tests, the formation energies of CoSb, Co₂P, Zr₂Co, HfCo₂, FeGe, FeSi and Cr₃Si lay about 0.1 to 0.2 eV per atom above measured ones, but those of Pt's alloys with Cr or Fe (CrPt₃, FePt, FePt₃ and Fe₃Pt) lay about as far below.", "r²SCAN can give a metal moments that are too large, or that the real one lacks, and can choose the wrong order."], "structure": {"cell": {"a": 5.995}, "sites": [["Mg", "4a", 0, 0, 0], ["Co", "4c", 0.25, 0.25, 0.25], ["Ir", "4d", 0.75, 0.75, 0.75], ["Al", "4b", 0.5, 0.5, 0.5]], "relaxed_in": "r²SCAN", "before_relaxation": {"source": "a calculated one from the Open Quantum Materials Database", "space_group": "F-43m", "cell": {"a": 5.982}, "sites": [["Mg", "4a", 0, 0, 0], ["Co", "4c", 0.25, 0.25, 0.25], ["Ir", "4d", 0.75, 0.75, 0.75], ["Al", "4b", 0.5, 0.5, 0.5]]}}, "values": {"formation_energy_eV_per_atom": -0.483, "energy_above_hull_meV_per_atom": 88, "cohesive_energy_eV_per_atom": 4.77, "band_gap_eV": 0.0, "states_at_fermi_level_per_eV_per_atom": 0.26, "unenhanced_sommerfeld_coefficient_mJ_per_K2_per_mol_of_atoms": 0.61, "density_g_per_cm3": 9.32, "volume_Å3_per_atom": 13.47, "magnetic_order": "antiferromagnetic", "kind_of_order_is_decided_in_this_method": true, "net_moment_μB_per_formula_unit": 0.0, "formation_energy_with_spin_orbit_eV_per_atom": -0.468, "band_gap_with_spin_orbit_eV": 0.0, "states_at_fermi_level_with_spin_orbit_per_eV_per_atom": 0.27, "dimensions_of_bonding": 3, "is_polar": false, "nearest_neighbours_Å": {"Co–Al": 2.6, "Mg–Co": 2.6, "Mg–Ir": 2.6}, "neighbours": {"Mg": "4 Co at 2.60 Å, 4 Ir at 2.60 Å and 6 Al at 3.00 Å", "Co": "4 Al at 2.60 Å, 4 Mg at 2.60 Å and 6 Ir at 3.00 Å", "Ir": "4 Mg at 2.60 Å, 4 Al at 2.60 Å and 6 Co at 3.00 Å", "Al": "4 Co at 2.60 Å, 4 Ir at 2.60 Å and 6 Mg at 3.00 Å"}, "lowest_mixture_of_other_formulas": [{"formula": "Mg3Ir2Al", "space_group": "Fd-3m", "share_of_atoms": 0.5, "formation_energy_eV_per_atom": -0.598, "structure_is_by_analogy": true}, {"formula": "CoIrAl2", "space_group": "Fm-3m", "share_of_atoms": 0.333, "formation_energy_eV_per_atom": -0.816, "structure_is_from": "the Materials Project"}, {"formula": "Co", "share_of_atoms": 0.167}], "energy_above_that_mixture_meV_per_atom": 88}, "notes_on_the_results": {"notes": ["The formation energy is relative to hcp Mg, ferromagnetic fcc Co (lower in r²SCAN than its usual form), fcc Ir and fcc Al.", "Its electrons could fill whole bands, but these overlap the next by at least 1.72 eV."]}, "run_times": {"relaxation_and_ground_state": ["The learned potential PET-OMat, first guess at the structure, which DFT may not use (4 atoms): 12 s on 4 vCPUs (AMD EPYC).", "Our DFT code, r²SCAN single point, 11 runs: from 6 s (4 atoms, 9×9×9 k-mesh, light settings) to 51 s (8 atoms, 864 k-points, spin-polarised) on 4 vCPUs (Intel Xeon), summing to 3.6 min.", "Our DFT code, r²SCAN relaxation, 4 runs (4 atoms, 9×9×9 k-mesh, spin-polarised, 4 steps): 12 to 16 s each on 4 vCPUs (Intel Xeon), summing to 56 s.", "Our DFT code, r²SCAN relaxation, 6 runs (spin-polarised): from 7 s (8 atoms, 392 k-points, 5 steps) to 24 s (4 atoms, 16×16×16 k-mesh, 4 steps) on 16 vCPUs (Intel Xeon), summing to 88 s.", "Our DFT code, r²SCAN single point with band energies (8 atoms, 864 k-points, bands at 213 k-points, spin-polarised): 24 s on 16 vCPUs (Intel Xeon).", "Our DFT code, r²SCAN single point with density of states (8 atoms, 196 k-points, 1,568-point k-mesh for the density of states, spin-polarised): 17 s on 16 vCPUs (Intel Xeon).", "Our DFT code, r²SCAN+SOC single point with density of states (8 atoms, 196 k-points, 1,568-point k-mesh for the density of states): 87 s on 16 vCPUs (Intel Xeon).", "Together these used 77 vCPU-minutes."]}}